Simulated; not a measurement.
{"formula": "Ba2Cu2CrF12", "space_group": "P-1", "property": "band gap", "method": {"name": "HSE06, without phonons or spin–orbit coupling", "program": "dft", "known_error": "In our tests on 44 magnetic insulators of 3d metals, HSE06 missed the measured gap, mostly an edge of absorption, by 0.7 eV on average, and was usually too wide."}, "notes": ["Those differ slightly, which adds to the error of any difference between the runs, and can by itself fail a check.", "Whether the gap is direct is judged in the zone of the magnetic cell, which is twice as large as the crystal's primitive cell and folds its bands.", "HSE06 can hold up moments and open a false gap in a compound that is really a metal, as many with one d electron or a mixed valence are.", "The remaining notes are on the crystal's structure and ground state.", "r²SCAN+U can choose the wrong magnetic order, or give one to a crystal that really has none."], "values": {"band_gap_eV": 0.51, "gap_type": "indirect", "least_direct_gap_eV": 0.57, "sizes_of_the_largest_moments_within_atomic_spheres_μB": {"Cr": 2.35, "Cu": 1.04, "F": 0.14}}, "structure": {"cell": {"a": 5.265, "b": 6.891, "c": 7.348, "alpha": 64.54, "beta": 70.34, "gamma": 73.69}, "sites": [["Ba", "2i", 0.2065, 0.2952, 0.2677], ["Cu", "2i", 0.4455, 0.7242, 0.3312], ["Cr", "1a", 0, 0, 0], ["F", "2i", 0.04, 0.7177, 0.0052], ["F", "2i", 0.0936, 0.8909, 0.2602], ["F", "2i", 0.2524, 0.4677, 0.5422], ["F", "2i", 0.3284, 0.8466, 0.5342], ["F", "2i", 0.3723, 0.0158, 0.8531], ["F", "2i", 0.4717, 0.4032, 0.8623]], "relaxed_in": "r²SCAN+U (U = 1 eV on Cr)", "starting_structure": "a guess, made by putting other elements into another crystal's structure, and relaxing or resizing it with learned potentials"}, "ground_state": {"method": "r²SCAN+U", "program": "dft", "energy_above_hull_meV_per_atom": 0, "band_gap_eV": 0.06, "magnetic_order": "antiferromagnetic"}, "run_times": {"this_property": ["HSE06 single point with band energies, 2 runs (34 atoms, 18 k-points, spin-polarised): 2.2 min (bands at 7 k-points) and 2.6 min (bands at 8 k-points) on 16 vCPUs (AMD EPYC).", "PBEsol+U single point, 2 runs (34 atoms, 6 k-points, spin-polarised): 19 s each on 4 vCPUs (AMD EPYC).", "PBEsol+U search for the lowest filling of the orbitals (34 atoms, 6 k-points, spin-polarised, light settings): 4.3 min on 4 vCPUs (AMD EPYC).", "HSE06 single point with band energies (34 atoms, 18 k-points, bands at 8 k-points, spin-polarised): 27 min on 16 vCPUs (AMD EPYC).", "Together these used 8.7 vCPU-hours."]}}